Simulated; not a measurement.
{"material": "amorphous Hf₆₂Al₂₇Zr₁₁ oxide", "nominal_atomic_percent": {"Al": 9.42, "Hf": 21.64, "O": 65.1, "Zr": 3.84}, "how_its_cells_were_made": "The learned potential PET-MAD-S 1.6 cooled 6 melts of about 102 atoms (starting temperature 4000 to 4500 K) at 88 to 98 K/ps, with its pressure corrected to DFT's, to 45% of their starting temperature, and then to 300 K in a few ps. VASP, in r²SCAN+rVV10 without spin, then relaxed each glass's atoms and volume at 0 K. Springs kept the hot anions from pairing. So fast a quench leaves more disorder than a real glass has, and the composition may really crystallise or unmix.", "cell": "Number 3 of 6. One cell's values scatter about the glass's.", "atoms_in_the_cell": {"Al": 8, "Hf": 22, "O": 64, "Zr": 4}, "structure": {"method": "A learned potential's quench, last relaxed in r²SCAN+rVV10 by our DFT code.", "cubic_cell_side_angstrom": 10.411, "positions_angstrom": {"Al": [[0.27, 7.63, 1.17], [3.12, 4.7, 4.69], [2.52, 7.04, 3.22], [2.41, 6.93, 6.57], [2.76, 8.95, 0.51], [7.63, 8.7, 3.32], [3.62, 9.61, 2.79], [3.06, 0.87, 8.9]], "Hf": [[8.16, 9.52, 10.26], [8.77, 3.5, 6.91], [8.12, 2.32, 10.4], [2.59, 9.8, 5.83], [6.51, 5.47, 9.7], [5.39, 8.48, 8.26], [0.03, 7.83, 4.77], [3.1, 6.23, 9.6], [7.79, 5.55, 4.72], [3.14, 3.36, 0.13], [9.56, 6.66, 7.78], [2.34, 2.2, 3.14], [1.57, 3.88, 7.79], [5.22, 1.55, 5.01], [4.97, 7.71, 5.09], [10.05, 4.69, 0.18], [5.35, 1.41, 1.52], [0.12, 1.24, 5.28], [5.57, 7.99, 1.26], [7.9, 9.68, 6.36], [8.35, 2.34, 3.05], [5.4, 4.68, 2.61]], "O": [[9.94, 9.19, 1.03], [9.55, 6.44, 0.68], [6.31, 6.09, 1.41], [9.41, 5.37, 6.05], [6.52, 1.49, 3.39], [4.63, 9.9, 1.24], [9.61, 3.08, 1.3], [1.67, 6.54, 4.96], [0.73, 9.67, 4.73], [5.03, 6.3, 8.39], [3.18, 8.49, 4.19], [2.17, 1.3, 5.0], [7.14, 9.82, 8.29], [9.68, 0.68, 9.72], [7.81, 6.2, 8.33], [3.67, 5.7, 3.24], [1.72, 6.08, 7.95], [4.04, 8.09, 9.88], [6.76, 1.0, 6.26], [9.66, 0.18, 6.86], [10.05, 4.57, 8.47], [2.03, 9.96, 1.98], [4.66, 3.57, 4.49], [3.96, 6.0, 5.87], [7.57, 4.24, 3.3], [7.4, 8.89, 1.6], [6.96, 4.32, 6.22], [3.51, 7.88, 1.91], [6.35, 8.22, 6.38], [5.81, 8.53, 3.39], [0.27, 2.72, 6.69], [2.76, 3.96, 6.27], [5.94, 3.75, 8.76], [1.86, 3.92, 3.73], [4.06, 0.9, 3.22], [1.66, 7.57, 0.08], [8.6, 7.26, 3.79], [1.97, 10.18, 9.86], [8.84, 2.46, 5.03], [1.65, 4.82, 10.39], [6.73, 0.8, 10.28], [1.79, 2.17, 1.19], [4.52, 10.16, 5.45], [1.13, 8.29, 6.8], [9.02, 7.9, 6.28], [8.03, 2.28, 8.32], [2.01, 2.35, 9.0], [4.3, 1.76, 10.03], [3.44, 4.34, 8.66], [8.11, 4.33, 10.12], [6.61, 7.97, 9.89], [4.29, 5.15, 0.47], [2.03, 0.35, 7.45], [0.84, 7.37, 2.8], [8.32, 9.88, 4.39], [8.59, 0.9, 1.57], [9.51, 8.43, 8.92], [3.68, 8.2, 6.86], [5.99, 6.11, 4.26], [0.16, 1.54, 3.22], [4.12, 3.07, 1.98], [6.67, 2.98, 1.33], [4.72, 2.3, 6.93], [4.55, 10.34, 8.37]], "Zr": [[0.42, 9.89, 8.4], [0.32, 0.67, 1.27], [4.84, 4.36, 7.07], [6.05, 1.43, 8.23]]}}, "density": {"method": "The volume that VASP's r²SCAN+rVV10 gave after the learned potential's quench.", "known_error": "It was 4% from the measured density (root mean square) in 45 oxide glasses and dense films.", "g_per_cm3": 8.14}, "thermal_conductivity": {"method": "Calculated by the harmonic theory of Allen and Feldman, in r²SCAN+rVV10 without spin, by our plane-wave PAW DFT code. That relaxed the cell's atoms again at its volume, to 0.003 eV/Å, and found its force constants by perturbation theory, at 500 eV and Γ. They were interpolated to 4×4×4 wavevectors, with the long-ranged forces of the Born charges. A mode's diffusivity sums its couplings to the others by the heat flux, and we gave that sum's delta function a Gaussian's standard deviation of 1.3 meV, which is four spacings of the lower half of the modes. The modes have Bose–Einstein statistics, and the structure is frozen at every temperature. Anharmonicity, the long free paths of sound waves, any electrons' heat and a film's interfaces are left out.", "known_error": "It usually reads low, and it failed its check on films. For about 55 bulk oxide glasses at room temperature, it gave a median 0.8 of the measured value, and 0.65 to 1.1 for eight in ten. About a quarter of those were measured as diffusivities, which we multiplied by our own heat capacities. For 19 oxide and nitride films the median was 0.8 too, but that range was 0.5 to 1.6, and it predicted the changes between one laboratory's films no better than assuming none. In–Zn and In–Ga–Zn oxides read 0.45 to 0.75, and no oxide of Hf or Zr could be checked. Other temperatures are nearly unchecked, and the cold values can be much lower still, as Si₃N₄'s was at 100 K.", "at_300_k_w_per_m_k": 0.907, "along_x_y_and_z_at_300_k_w_per_m_k": [0.898, 0.88, 0.944], "by_temperature_w_per_m_k": {"100 K": 0.406, "150 K": 0.585, "200 K": 0.727, "250 K": 0.831, "300 K": 0.907, "400 K": 1.0, "500 K": 1.06, "600 K": 1.09}}, "dielectric_response": {"method": "Perturbation theory in r²SCAN+rVV10 by our DFT code, on a shifted 2×2×2 mesh, with the ions' part from the harmonic modes at Γ. One soft mode can dominate that part in a cell.", "known_error": "These weren't themselves checked against measurements. In 356 oxide cells both constants were a median 2% above those of a method in VASP, whose static constant erred by about 25% against measured oxides. That one was 1.6 to 1.8 times too high for five of nine films with much La or Zr, and only 0.4 to 0.6 of the four highest measured constants, those of Nb₂O₅, SrTa₂O₆, LaLuO₃ and a bismuth borate.", "electronic_dielectric_constant": 4.26, "static_dielectric_constant": 21.2, "mean_born_charges_e": {"Al": 3.07, "Hf": 4.9, "O": -2.39, "Zr": 5.08}}, "run_times": ["r²SCAN+rVV10 relaxation, perturbation theory with a field and Allen–Feldman sums in our DFT code (98 atoms): 631 s on 16 vCPUs (AMD EPYC)."]}